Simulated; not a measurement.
{"formula": "Ba4PI2Br", "space_group": "P2/m", "property": "relaxed structure and formation energy", "method": {"name": "r²SCAN+rVV10", "program": "dft"}, "notes": ["A learned potential took the relaxation's first steps, and DFT finished it. No distortion of lower symmetry was looked for, except any that an order of spins or orbitals brings, so the crystal may be unstable against one.", "The values with spin–orbit coupling rest on a further run, with no atom moved. All the others leave it out.", "The hull is built from a list of measured and predicted phases of these elements, in the same method. Most of those were relaxed by a learned potential and then loosely by DFT, which in a few left the potential's cell as it was.", "The states at the Fermi level are averaged over about 0.1 eV.", "A label such as Ba1 counts that element's sites, in the structure's order.", "Our list of phases has no other structure of this formula, so none was compared."], "structure": {"cell": {"a": 8.159, "b": 4.702, "c": 8.496, "beta": 108.47}, "sites": [["Ba", "2m", 0.242, 0, 0.7787], ["Ba", "2n", 0.222, 0.5, 0.2115], ["P", "1a", 0, 0, 0], ["I", "1f", 0, 0.5, 0.5], ["I", "1g", 0.5, 0, 0.5], ["Br", "1e", 0.5, 0.5, 0]], "relaxed_in": "r²SCAN+rVV10", "before_relaxation": {"source": "a calculated one from the Alexandria database", "space_group": "P2/m", "cell": {"a": 8.31, "b": 4.759, "c": 8.653, "beta": 108.35}, "sites": [["Ba", "2m", 0.2387, 0, 0.7811], ["Ba", "2n", 0.2178, 0.5, 0.208], ["P", "1a", 0, 0, 0], ["I", "1f", 0, 0.5, 0.5], ["I", "1g", 0.5, 0, 0.5], ["Br", "1e", 0.5, 0.5, 0]]}}, "values": {"formation_energy_eV_per_atom": -1.737, "energy_above_hull_meV_per_atom": 16, "cohesive_energy_eV_per_atom": 3.84, "band_gap_eV": 0.0, "states_at_fermi_level_per_eV_per_atom": 0.42, "unenhanced_sommerfeld_coefficient_mJ_per_K2_per_mol_of_atoms": 0.99, "density_g_per_cm3": 4.91, "volume_Å3_per_atom": 38.65, "magnetic_order": "none", "formation_energy_with_spin_orbit_eV_per_atom": -1.73, "band_gap_with_spin_orbit_eV": 0.0, "states_at_fermi_level_with_spin_orbit_per_eV_per_atom": 0.42, "dimensions_of_bonding": 3, "is_polar": false, "nearest_neighbours_Å": {"Ba–P": 3.13, "Ba–Br": 3.31, "Ba–I": 3.47}, "neighbours": {"Ba1": "1 P at 3.13 Å, 2 Br at 3.31 Å and 3 I (2 at 3.47 and 1 at 3.63 Å) [BaPBr₂I₃ octahedron, angles 83 to 95°]", "Ba2": "2 P at 3.16 Å, 1 Br at 3.31 Å and 3 I (1 at 3.48 and 2 at 3.63 Å) [BaP₂BrI₃ octahedron, angles 81 to 96°]", "P": "6 Ba (2 at 3.13 and 4 at 3.16 Å)", "I1": "6 Ba (4 at 3.47 and 2 at 3.48 Å)", "I2": "6 Ba at 3.63 Å", "Br": "6 Ba at 3.31 Å"}, "lowest_mixture_of_other_formulas": [{"formula": "Ba6P2I3Br", "space_group": "C2/m", "share_of_atoms": 0.75, "formation_energy_eV_per_atom": -1.744, "structure_is_from": "Alexandria"}, {"formula": "BaIBr", "space_group": "Pnma", "share_of_atoms": 0.188, "formation_energy_eV_per_atom": -2.372, "structure_is_from": "the Materials Project"}, {"formula": "Ba", "share_of_atoms": 0.062}], "energy_above_that_mixture_meV_per_atom": 16}, "notes_on_the_results": {"notes": ["Through its 1 P, 3 I and 2 Br, Ba1 shares edges with 12 Ba, and corners with 6 Ba (Ba–P/Br/I–Ba 180°). Through its 2 P, 3 I and 1 Br, Ba2 shares edges with 12 Ba, and corners with 6 Ba (Ba–P/Br/I–Ba 180°).", "The formation energy is relative to bcc Ba, black P (measured enthalpies usually start from red P or else from white P, which lies higher), solid I₂ and solid Br₂.", "No moments survive from a start with parallel spins. The first, coarse run had moments, which died in the relaxation."], "on_the_method": {"known_error": "On compounds with a large volume per atom in our tests, it missed measured formation enthalpies by 0.06 eV per atom and volumes by 1.7% on average. Its competing phases and elements may have used any of our builds. Put on one zero, their energies agreed within 0.13 meV per atom in nine of ten, but about one magnetic run in fifty ended in another state."}}, "run_times": {"relaxation_and_ground_state": ["The learned potential PET-MAD, first guess at the structure, which DFT may not use (8 atoms): 14 s on 4 vCPUs (AMD EPYC).", "r²SCAN+rVV10 single point, 2 runs (8 atoms): 23 s (120 k-points, light settings) and 33 s (32 k-points, spin-polarised) on 4 vCPUs (Intel Xeon).", "r²SCAN+rVV10 single point (8 atoms, 120 k-points, spin-polarised, light settings): 13 s on 16 vCPUs (Intel Xeon).", "r²SCAN+rVV10 relaxation, 2 runs (8 atoms): 34 s (288 k-points, 5 steps) and 49 s (120 k-points, spin-polarised, 6 steps) on 16 vCPUs (Intel Xeon).", "r²SCAN+rVV10 single point with band energies (8 atoms, 144 k-points, bands at 236 k-points): 21 s on 16 vCPUs (Intel Xeon).", "r²SCAN+rVV10 single point with density of states (8 atoms, 54 k-points, 432-point k-mesh for the density of states): 6 s on 16 vCPUs (AMD EPYC).", "r²SCAN+rVV10+SOC single point with density of states (8 atoms, 54 k-points, 432-point k-mesh for the density of states): 48 s on 16 vCPUs (Intel Xeon).", "Together these used 50 vCPU-minutes."]}}